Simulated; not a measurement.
{"formula": "ScRuGa3", "space_group": "Pm-3m", "property": "Bader charges", "method": {"name": "r²SCAN, with Bader's analysis of the density", "program": "our DFT code", "known_error": "In our tests on over 100 crystals, our DFT code's and VASP's mean charges of an element differed by 0.01 e in the median, and by about 0.3 e at most, in perchlorates, where our DFT code's match a calculation with all the electrons."}, "notes": ["Sites are numbered by element in the order of the structure's list, and are given only where an element's atoms differ by 0.05 e or more.", "A Bader charge is not an oxidation state: in a salt it's usually smaller, and in an alloy it also counts how the atoms share the space.", "Our own script averages the atoms' charges, and gives any maximum of the density on a bond between two like atoms of a non-metal or metalloid to those atoms.", "Electrons between the atoms, as in an electride, count as an atom's unless the density has a maximum there."], "structure": {"cell": {"a": 6.216}, "sites": [["Sc", "3c", 0, 0.5, 0.5], ["Ru", "3d", 0.5, 0, 0], ["Ga", "1b", 0.5, 0.5, 0.5], ["Ga", "8g", 0.2186, 0.2186, 0.2186]], "relaxed_in": "r²SCAN", "starting_structure": "a calculated one, made by putting other elements into a structure from the Materials Project or the Crystallography Open Database and relaxing it with the learned potential PET-OMat"}, "values": {"mean_charges_e": {"Sc": 1.5, "Ru": -1.09, "Ga": -0.14}, "charges_of_unlike_sites_e": {"Ga1": -0.65, "Ga2": -0.07}, "mean_basin_volumes_Å3": {"Sc": 11.0, "Ru": 19.6, "Ga": 16.5}}, "ground_state": {"method": "r²SCAN", "program": "our DFT code", "energy_above_hull_meV_per_atom": 0, "magnetic_order": "none"}, "run_times": {"this_property": ["Our DFT code, r²SCAN single point with Bader charges (15 atoms, 500 k-points): 35 s on 4 vCPUs (AMD EPYC)."]}}